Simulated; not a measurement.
{"series": "Hf at the interfaces of Ru (hcp)", "what_changes": "the other material or the faces that meet", "about": "These values are gathered from the members' own records, and the series may have further members that aren't given here. A pair of members is compared in the methods that have both. The methods disagree on it if two put it in opposite orders, each by more than any stated margin, and it's otherwise too close to tell if one is within that margin. Signs are counted likewise. A percentage is null where the mean size is within the margin. Agreement between methods doesn't show that they're right.", "quantities": [{"quantity": "segregation energy, in eV: the guest's lowest form at the interface less its lowest in the bulk, so negative where it's bound", "methods_and_checks": ["r²SCAN relaxations, from a learned potential's search, with the other methods as single points on those structures, scaled to their own lattices. They're at 0 K, with one guest in a small periodic cell. In our tests on 6 cases at interfaces, twice the area moved the lowest segregation energy by 0.04 eV on average (8% of the mean size, and at most 0.11 eV), and the change in the work of separation by 0.07 eV on average (8% of the mean size, and at most 0.18 eV). Harder searches on other potentials found a form over 0.05 eV lower, in the bulk or at the interface, in none of 20 random cases, and on the faces in 4 of 20. None of those tests had a compound wire or SiO2. Too few measurements could be compared to pass or fail our segregation energies at interfaces. Against the only one, a loosely measured enthalpy at Al's interface with Al₂O₃, r²SCAN bound the guest too weakly, by 57% of the measured size."], "members": [{"member": "coincidence interface of Ru(0001) with Al-terminated α-Al2O3(0001)", "note": "Some forms at the interface were set aside, since their host stayed below the clean cell's energy without the guest. So that cell isn't its own lowest form. A form at the interface that relaxed about 1.1 eV lower isn't counted, since in it the host took a lower form of its own, whose gain isn't in that figure.", "r²SCAN": -0.39, "PBEsol": -0.34, "RPBE": -0.31}, {"member": "coincidence interface of Ru(0001) with β-Si3N4(0001)", "note": "In PBEsol and RPBE, at the interface, there's no value. Another form or spin state lies over 0.05 eV below r²SCAN's lowest there, in those methods.", "r²SCAN": -1.87}, {"member": "coincidence interface of Ru(0001) with O-terminated α-quartz SiO2(0001)", "r²SCAN": -3.96, "PBEsol": -3.75, "RPBE": -3.44}, {"member": "coincidence interface of Ru(0001) with Ti-terminated TiN(111)", "r²SCAN": -0.3, "PBEsol": -0.29, "RPBE": -0.27}], "agreement": {"margin": 0.05, "all methods": {"on_each_member's_sign": {"agree": 3, "disagree": 0}, "on_each_pair's_order": {"agree": 2, "disagree": 0, "too_close_to_tell": 1}}, "PBEsol against r²SCAN": {"on_each_member's_sign": {"agree": 3, "disagree": 0}, "on_each_pair's_order": {"agree": 2, "disagree": 0, "too_close_to_tell": 1}, "mean_difference": 0.09, "mean_absolute_difference_as_percent_of_the_mean_size": 5.8, "mean_absolute_difference_in_changes_between_members_as_percent_of_their_mean_size": 5.5}, "RPBE against r²SCAN": {"on_each_member's_sign": {"agree": 3, "disagree": 0}, "on_each_pair's_order": {"agree": 2, "disagree": 0, "too_close_to_tell": 1}, "mean_difference": 0.21, "mean_absolute_difference_as_percent_of_the_mean_size": 13.5, "mean_absolute_difference_in_changes_between_members_as_percent_of_their_mean_size": 13.4}}}, {"quantity": "change in the ideal work of separation, in eV for each guest, when the interface is parted into two free faces, with the guest on the face of the wire", "methods_and_checks": ["r²SCAN relaxations, from a learned potential's search, with the other methods as single points on those structures, scaled to their own lattices. They're at 0 K, with one guest in a small periodic cell. In our tests on 6 cases at interfaces, twice the area moved the lowest segregation energy by 0.04 eV on average (8% of the mean size, and at most 0.11 eV), and the change in the work of separation by 0.07 eV on average (8% of the mean size, and at most 0.18 eV). Harder searches on other potentials found a form over 0.05 eV lower, in the bulk or at the interface, in none of 20 random cases, and on the faces in 4 of 20. None of those tests had a compound wire or SiO2. This sort missed its lab check, of the sign of a guest's effect on adhesion. With the guest in the lowest form that counted on either face, r²SCAN (in some cases r²SCAN+rVV10) had the right sign in 12 of 13 cases where it lowers a measured adhesion, and in 6 of 11 where it raises one (3 of 11 before we found values on oxides' faces unsound, and stopped counting them). With the guest kept on the wire's face those were 9 of 13 and 9 of 11. Most of the measurements are loose, and a bare face can be far more reactive than a real one."], "members": [{"member": "coincidence interface of Ru(0001) with Al-terminated α-Al2O3(0001)", "note": "Some forms at the interface were set aside, since their host stayed below the clean cell's energy without the guest. So that cell isn't its own lowest form. A form at the interface that relaxed about 1.1 eV lower isn't counted, since in it the host took a lower form of its own, whose gain isn't in that figure.", "r²SCAN": -0.69, "PBEsol": -0.9, "RPBE": -0.67}, {"member": "coincidence interface of Ru(0001) with β-Si3N4(0001)", "note": "In PBEsol and RPBE, at the interface, there's no value. Another form or spin state lies over 0.05 eV below r²SCAN's lowest there, in those methods. So its faces are metastable, and the value of a guest that disturbs them is unsure by up to about 0.7 eV. The bare Si3N4 is rough and soft. ", "r²SCAN": 0.62}, {"member": "coincidence interface of Ru(0001) with O-terminated α-quartz SiO2(0001)", "note": "So its faces are metastable, and the value of a guest that disturbs them is unsure by up to about 3.3 eV. The bare oxygen-rich face is far more reactive than a real one, and the lowest way of pairing its oxygens wasn't searched for.", "r²SCAN": 2.81, "PBEsol": 2.46, "RPBE": 2.4}, {"member": "coincidence interface of Ru(0001) with Ti-terminated TiN(111)", "note": "In r²SCAN, PBEsol and RPBE, on the faces, the cell without the guest is magnetic, and the guest can change its moments. The clean Ru parts more easily within itself, so this isn't where the joint would break, and its own atoms may also gain by staying on the other face.", "r²SCAN": -0.99, "PBEsol": -1.09, "RPBE": -0.89}], "agreement": {"margin": 0.05, "all methods": {"on_each_member's_sign": {"agree": 3, "disagree": 0}, "on_each_pair's_order": {"agree": 3, "disagree": 0}}, "PBEsol against r²SCAN": {"on_each_member's_sign": {"agree": 3, "disagree": 0}, "on_each_pair's_order": {"agree": 3, "disagree": 0}, "mean_difference": -0.22, "mean_absolute_difference_as_percent_of_the_mean_size": 14.7, "mean_absolute_difference_in_changes_between_members_as_percent_of_their_mean_size": 6.6}, "RPBE against r²SCAN": {"on_each_member's_sign": {"agree": 3, "disagree": 0}, "on_each_pair's_order": {"agree": 3, "disagree": 0}, "mean_difference": -0.0967, "mean_absolute_difference_as_percent_of_the_mean_size": 11.8, "mean_absolute_difference_in_changes_between_members_as_percent_of_their_mean_size": 13.4}}}, {"quantity": "change in the ideal work of separation, in eV for each guest, when the interface is parted into two free faces, with the guest on the face of the other material", "methods_and_checks": ["r²SCAN relaxations, from a learned potential's search, with the other methods as single points on those structures, scaled to their own lattices. They're at 0 K, with one guest in a small periodic cell. In our tests on 6 cases at interfaces, twice the area moved the lowest segregation energy by 0.04 eV on average (8% of the mean size, and at most 0.11 eV), and the change in the work of separation by 0.07 eV on average (8% of the mean size, and at most 0.18 eV). Harder searches on other potentials found a form over 0.05 eV lower, in the bulk or at the interface, in none of 20 random cases, and on the faces in 4 of 20. None of those tests had a compound wire or SiO2. This sort missed its lab check, of the sign of a guest's effect on adhesion. With the guest in the lowest form that counted on either face, r²SCAN (in some cases r²SCAN+rVV10) had the right sign in 12 of 13 cases where it lowers a measured adhesion, and in 6 of 11 where it raises one (3 of 11 before we found values on oxides' faces unsound, and stopped counting them). With the guest kept on the wire's face those were 9 of 13 and 9 of 11. Most of the measurements are loose, and a bare face can be far more reactive than a real one."], "members": [{"member": "coincidence interface of Ru(0001) with β-Si3N4(0001)", "note": "In PBEsol and RPBE, at the interface, there's no value. Another form or spin state lies over 0.05 eV below r²SCAN's lowest there, in those methods. So its faces are metastable, and the value of a guest that disturbs them is unsure by up to about 0.7 eV. The bare Si3N4 is rough and soft. ", "r²SCAN": 0.35}, {"member": "coincidence interface of Ru(0001) with Ti-terminated TiN(111)", "note": "In r²SCAN, PBEsol and RPBE, on the faces, the cell without the guest is magnetic, and the guest can change its moments. The clean Ru parts more easily within itself, so this isn't where the joint would break, and its own atoms may also gain by staying on the other face.", "r²SCAN": 2.09, "PBEsol": 2.12, "RPBE": 1.97}]}]}